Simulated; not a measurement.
{"formula": "CaYMn2O6", "space_group": "Pmn2_1", "property": "magnetic ground state among collinear orders", "method": {"name": "r²SCAN+U (U = 1.7 eV on Mn)", "program": "dft", "known_error": "On oxides and halides with a U in our tests, it told rightly whether a magnet has a net moment or is an antiferromagnet in 158 of 184, missed measured ordered moments by 0.3 μB on average, and gave an order to 10 of 11 that really have none. Its competing phases and elements may have used any of our builds. Put on one zero, their energies agreed within 0.13 meV per atom in nine of ten, but about one magnetic run in fifty ended in another state."}, "notes": ["The moments are spins alone, and a site's is that within a sphere whose radius is about 0.4 of its atom's shortest bond.", "The polarisation is averaged over about 0.1 eV."], "caution": "Some of these results are doubtful; see the notes after them.", "structure": {"cell": {"a": 7.483, "b": 5.461, "c": 5.286}, "sites": [["Ca", "2a", 0, 0.1992, 0], ["Y", "2a", 0, 0.6886, 0.4742], ["Mn", "4b", 0.25, 0.2461, 0.4887], ["O", "2a", 0, 0.2774, 0.5703], ["O", "2a", 0, 0.7731, 0.8934], ["O", "4b", 0.2022, 0.9498, 0.29], ["O", "4b", 0.2061, 0.4604, 0.1986]], "relaxed_in": "r²SCAN+U (U = 1.7 eV on Mn)", "starting_structure": "a calculated one from the Materials Project"}, "values": {"magnetic_order": "ferromagnetic", "kind_of_order_is_decided_in_this_method": true, "net_moment_μB_per_formula_unit": 7.0, "magnetisation_T": 0.76, "site_moments_μB": {"Mn": 3.11}, "spin_polarisation_at_fermi_level_percent": 100, "whole_band_gap_of_the_insulating_spin_eV": 3.71, "list_of_orders": [{"order": "parallel spins", "energy_meV_per_magnetic_atom": 0}, {"order": "spins opposed in half of the Mn–Mn pairs at 3.74 Å, none at 3.77 Å, none at 3.83 Å and none at 5.46 Å", "energy_meV_per_magnetic_atom": 27}, {"order": "spins opposed in all of the Mn–Mn pairs at 3.74 Å, none at 3.77 Å, none at 3.83 Å and none at 5.46 Å", "energy_meV_per_magnetic_atom": 40}, {"order": "spins opposed in none of the Mn–Mn pairs at 3.74 Å, half at 3.77 Å, half at 3.83 Å and all at 5.46 Å", "energy_meV_per_magnetic_atom": 67}, {"order": "spins opposed in all of the Mn–Mn pairs at 3.74 Å, all at 3.77 Å, all at 3.83 Å and none at 5.46 Å", "energy_meV_per_magnetic_atom": 263}]}, "ground_state": {"method": "r²SCAN+U", "program": "dft", "energy_above_hull_meV_per_atom": 0}, "notes_on_the_results": {"notes": ["By their coarse meshes of k-points, the list's energies can be several meV off.", "The crystal's relaxation began in space group Pm with 20 atoms in the primitive cell, and ended within 0.03 Å of the higher symmetry of space group Pmn2_1.", "The pairs that O bridges at over 140° are Mn–O–Mn at 3.74 to 3.83 Å (149 to 154°).", "This is the lowest state found from 19 collinear starts. The list's distances and energies, per Mn, are from rougher runs with fewer k-points, on the structure relaxed from parallel spins. With the two compared states relaxed and with the full k-points, the best other state (spins opposed in all of the pairs at 3.74 Å, none at 3.77 Å, none at 3.83 Å and none at 5.46 Å) lies 28 meV per Mn higher. The list leaves out further states, from +78 up.", "The best other state, which lay at +40 meV per Mn in the rougher runs, has relaxed into a structure that differs from the ground state's by a strain of up to 1.5%. A start with parallel spins that is relaxed from there reaches no clearly lower form.", "The electrons with a U may settle in several states, and this is the lowest that a search found in this cell.", "It is a half-metal, with its gap in the minority spin.", "The crystal comes out as a metal with its U, which suits insulators: a U favours moments, and an order of charges or orbitals that would open a gap can be missed."]}}